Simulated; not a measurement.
{"formula": "Ba2SrWO6", "space_group": "R-3", "property": "point defect", "of": {"defect": "N on O's site"}, "method": {"name": "r²SCAN supercell at one k-point, searched from several starting structures in PBEsol, relaxed in VASP, given its energies by single points in our DFT code, corrected for its size, and set against HSE06's band edges", "program": "VASP 6.6.1 for the supercells' structures, with our DFT code for their energies, our DFT code for the band edges and the permittivity, and pydefect 0.10.1 for the correction", "known_error": "Twenty-four acceptors' levels were 0.26 eV from measured ones on average, and mostly too deep; formation energies were 0.5 eV off for Schottky and Frenkel pairs, nearly all in halides, and a like calculation of neutral oxygen vacancies was 0.8 eV off. All those tests but the oxygen vacancies' had VASP's energies for the supercells, and not our DFT code's. The cells weren't relaxed again in our DFT code, which would usually change the energies only slightly. A capture's relaxation and emission peak are more sensitive to that."}, "notes": ["Charges from +3 to −1 were calculated, in a supercell of 60 atoms whose images lie 10.4 Å apart. There, at one mean-value k-point, away from Γ, VASP relaxed 15 defect structures with PBEsol, and then, with r²SCAN, the best at each charge that the defect held. A relaxation stops, often at its first step in the second functional, once it is predicted to gain under 4 meV more in the first or 8 meV in the second, and that gain is counted. One that runs out of steps may have up to 50 meV left. The size correction (after Kumagai and Oba) uses a static permittivity of 21 to 43 by axis.", "The remaining notes are on the crystal's structure and ground state.", "In a wide-gap oxide of Ti, V, Nb, Ta, Mo or W, the gap in r²SCAN is typically 0 to 15% below the measured edge of absorption, by our tests."], "caution": "Some of these results are doubtful; see the notes after them.", "structure": {"cell": {"a": 6.125, "c": 14.634}, "sites": [["Ba", "6c", 0, 0, 0.2525], ["Sr", "3a", 0, 0, 0], ["W", "3b", 0, 0, 0.5], ["O", "18f", 0.0444, 0.4612, 0.2426]], "relaxed_in": "r²SCAN", "starting_structure": "a calculated one from the Materials Project"}, "values": {"host_band_gap_eV": 4.44, "stable_charges": null, "transition_levels": [{"charges": "+3/+2", "above_valence_band_eV": null, "below_conduction_band_eV": null}, {"charges": "+2/+1", "above_valence_band_eV": null, "below_conduction_band_eV": null}, {"charges": "+1/-1", "above_valence_band_eV": 2.1, "below_conduction_band_eV": 2.34}], "formation_energy_with_fermi_level_at_valence_band_top_eV": {"+3": null, "+2": null, "+1": -0.17, "0": 2.17, "-1": 4.04}, "formation_energy_with_fermi_level_in_mid_gap_eV": 1.82, "growth_for_these_energies": {"favours_the_defect": "most", "chemical_potentials_from_elements_at_0_K_eV": {"N": -1.03, "O": -4.09}, "in_equilibrium_with": ["N₂ gas at 1000 K and 1 bar", "solid SrO from the Materials Project", "solid Ba₃WO₃N₂ from our own calculations", "solid Sr₂W₂O₃N₃ from our own calculations"]}, "unpaired_electrons": {"+3": null, "+2": null, "+1": 0, "-1": 0}, "capture_of_a_carrier": {"charge_before": 0, "captures": "electron", "zero_phonon_line_eV": 2.57, "relaxation_energy_eV": null, "mean_phonon_energy_meV": null, "huang_rhys_factor": null, "classical_barrier_to_nonradiative_capture_eV": null, "emission_peak_if_radiative_eV": null, "emission_width_at_300_K_eV": null}}, "ground_state": {"method": "r²SCAN", "program": "our DFT code", "energy_above_hull_meV_per_atom": 0, "magnetic_order": "none"}, "notes_on_the_results": {"notes": ["Aligned by the mean electrostatic potential, HSE06's valence-band top lies 0.72 eV below r²SCAN's, and its conduction-band bottom 0.36 eV above r²SCAN's, whose gap is 3.36 eV with the supercell's settings. These values leave out spin–orbit coupling, which narrows the ground state's gap by 0.02 eV. Unless it is said below, a deep level stays put while those edges move, so its depth changes by that edge's shift.", "The formation energies and levels are from single points in our DFT code with r²SCAN, at the same k-point, on the structures that VASP relaxed: the perfect cell's and the defect's at charges of +3, +2, +1, 0 and −1. The elements' energies are our DFT code's too, as the chemical potentials are. The structures, the spins, the orbitals that decide which states count and the relaxation that follows a capture are VASP's. So are r²SCAN's own gap and band edges above, and the energy by which the perfect crystal traps a carrier, which therefore compares only roughly with the energies here.", "The level (+1/−1) takes more than one electron at once (negative U), and there the charge 0 lies 0.23 eV higher.", "At a charge of −1, it has 1 W at 1.81 Å, 1 Sr at 2.47 Å and 1 Ba at 2.77 Å, where O had 1 W at 1.93 Å, 1 Sr at 2.43 Å and 1 Ba at 2.70 Å. At a charge of +1, it has 1 O at 1.51 Å, 1 W at 1.93 Å and 1 Sr at 2.59 Å, where O had 1 W at 1.93 Å, 1 Sr at 2.43 Å and 1 Ba at 2.70 Å (of which 1 Ba is now 3.71 Å away), and lies 0.9 Å off the site. At a charge of +2, with one unpaired electron and 62% of the atoms' spin on one N, it has 1 O at 1.37 Å and 1 W at 2.06 Å, where O had 1 W at 1.93 Å, 1 Sr at 2.43 Å and 1 Ba at 2.70 Å (of which 1 Ba is now 3.94 Å away and 1 Sr is now 2.67 Å away), and lies 1.0 Å off the site. At a charge of +3, it has 2 O at 1.42 to 1.51 Å and 1 W at 2.00 Å, where O had 1 W at 1.93 Å, 1 Sr at 2.43 Å and 1 Ba at 2.70 Å (of which 1 Ba is now 3.40 Å away and 1 Sr is now 2.79 Å away), and lies 0.8 Å off the site, and 3 O atoms have moved 0.7 to 0.9 Å off their sites.", "At a charge of 0 the defect can capture an electron from the conduction-band bottom, which frees 2.57 eV. The energy that the atoms then give to phonons is too sensitive to the small forces that were left on the initial structure, so it isn't given, and nor is what follows from it. Any error in HSE06's gap passes into these energies. This capture is at the level (0/−1), 1.87 eV above the valence-band top and 2.57 eV below the conduction-band bottom. That isn't among the levels above, since the state at a charge of 0 misses being stable by 0.23 eV where it comes nearest. In that state, with one unpaired electron and 63% of the atoms' spin on one N, it has 1 W at 1.97 Å, 1 Sr at 2.51 Å and 1 Ba at 2.80 Å, where O had 1 W at 1.93 Å, 1 Sr at 2.43 Å and 1 Ba at 2.70 Å. The electron is taken from its band's edge, though by this method it first traps itself in this crystal, by 0.29 eV, which would lower the zero-phonon line by as much.", "N₂ and O₂ are taken as no richer than at 1000 K and 1 bar, and all else is at 0 K. With the Fermi level near enough to the valence-band top, or less than 0.40 eV below the conduction-band bottom, its energy is below zero, so it would form until it had pushed the Fermi level back.", "By this method, the last hole at a charge of +3 is bound hardly more deeply, if at all, than one that traps itself in the perfect crystal, which gains 0.90 eV with its self-interaction avoided. So it may belong or pass to the host, and that charge may not be stable. Only the nearest neighbours are listed, so longer bonds may be left out. In such a compound of W, HSE06's gap may be too wide as well as too narrow, and the levels' depths err with it. The edges' error also passes into the formation energies of charged states, and of those with a shallow or localised carrier.", "Another form of this crystal is 1 meV per atom lower, so this one may be unstable to a distortion that this supercell can't hold.", "With two or more holes, this defect may have a lower structure than the search found, since the atoms around it can then bond or move in more ways than were tried. So the values that this is likeliest to change aren't given, and the others are for the structures that were found."]}, "run_times": {"this_property": ["Our DFT code, r²SCAN single point (10 atoms, 4×4×4 k-mesh): 7 s on 4 vCPUs (AMD EPYC).", "Our DFT code, HSE06 single point with band energies (10 atoms, 3×3×3 k-mesh, bands at 2 k-points): 21 s on 16 vCPUs (AMD EPYC).", "Our DFT code, r²SCAN single point with band energies (10 atoms, 5×5×5 k-mesh, bands at 4 k-points): 6 s on 4 vCPUs (AMD EPYC).", "Our DFT code, r²SCAN DFPT Γ-point phonons, permittivity and Born charges with their ground state (10 atoms, 4×4×4 k-mesh, further k-points of its own for the field's response): 17 s on 16 vCPUs (AMD EPYC).", "pydefect, finite-size charge corrections, 18 runs: 2 to 3 s each on 4 vCPUs, summing to 44 s.", "Our DFT code, r²SCAN single point, 6 runs (60 atoms, 1 k-point): from 22 s (charged cell) to 42 s (spin-polarised, charged cell) on 4 vCPUs (Intel Xeon), summing to 3.0 min.", "Its runs, timed or not, include those on the perfect crystal, and any on an element, but not those behind its hull of competing phases."]}}